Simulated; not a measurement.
{"formula": "OsSe2", "space_group": "Pa-3", "property": "shifts of the vibrations at Γ with pressure", "method": {"name": "harmonic modes at Γ, from force constants by perturbation theory in r²SCAN, in cells with 2% less and more volume, with the shape and atoms relaxed", "program": "The DFT code, with our own scripts for the modes and their slopes", "known_error": "In our only test on a metal, Sb, the slope was nearly twice the measured one, while in 14 insulators without moments, half of 62 measured slopes, all under 10 cm⁻¹ per GPa, were met within 0.4."}, "notes": ["A Grüneisen parameter is −d ln ν/d ln V, and a slope is that times the frequency over the bulk modulus, both at zero pressure and 0 K.", "In our tests, two codes' Grüneisen parameters differed by up to 0.15 for lines above 170 cm⁻¹, and mostly by up to 0.4 for those from 90 to 150, and none under 90 was compared. For a line near 90 cm⁻¹ that pressure softens fast, they were −5.9 and −4.4.", "In our tests on 20 non-magnetic metals in r²SCAN, 1.5 times the k-points along each axis changed the highest line's Grüneisen parameter by 3% or less in 18, and by 10 and 14% in the other two.", "The k-points can move a metal's low modes far: in our tests a denser mesh raised one by half in one metal, and made a large imaginary one real in another.", "The values leave out spin–orbit coupling."], "caution": "Some of these results are doubtful; see the notes after them.", "values": {"highest_mode_slope_cm-1_per_GPa": 2.5, "highest_mode_gruneisen_parameter": 1.55, "least_gruneisen_parameter_of_modes_from_50_cm-1": 1.07, "modes": [{"frequency_cm-1": 123, "symmetry": "Au", "allowed_in": "neither Raman nor infrared", "gruneisen_parameter": 1.4, "slope_cm-1_per_GPa": 1.0, "kinetic_energy_and_motion": "Os 76%, Se 24%"}, {"frequency_cm-1": 127, "symmetry": "Tu", "allowed_in": "infrared", "gruneisen_parameter": 1.3, "slope_cm-1_per_GPa": 0.9, "kinetic_energy_and_motion": "Os 75%, Se 25%"}, {"frequency_cm-1": 139, "symmetry": "Eu", "allowed_in": "neither Raman nor infrared", "gruneisen_parameter": 1.2, "slope_cm-1_per_GPa": 1.0, "kinetic_energy_and_motion": "Os 83%, Se 17%"}, {"frequency_cm-1": 165, "symmetry": "Tu", "allowed_in": "infrared", "gruneisen_parameter": 2.2, "slope_cm-1_per_GPa": 2.1, "kinetic_energy_and_motion": "Os 86%"}, {"frequency_cm-1": 195, "symmetry": "Au", "allowed_in": "neither Raman nor infrared", "gruneisen_parameter": 1.07, "slope_cm-1_per_GPa": 1.2, "kinetic_energy_and_motion": "Se 76%, Os 24%"}, {"frequency_cm-1": 204, "symmetry": "Tu", "allowed_in": "infrared", "gruneisen_parameter": 1.17, "slope_cm-1_per_GPa": 1.4, "kinetic_energy_and_motion": "Se 63%, Os 37%"}, {"frequency_cm-1": 214, "symmetry": "Ag", "allowed_in": "Raman", "gruneisen_parameter": 1.77, "slope_cm-1_per_GPa": 2.2, "kinetic_energy_and_motion": "Se 100%; stretches Se–Se"}, {"frequency_cm-1": 221, "symmetry": "Tg", "allowed_in": "Raman", "gruneisen_parameter": 1.73, "slope_cm-1_per_GPa": 2.2, "kinetic_energy_and_motion": "Se 100%"}, {"frequency_cm-1": 222, "symmetry": "Eg", "allowed_in": "Raman", "gruneisen_parameter": 1.7, "slope_cm-1_per_GPa": 2.2, "kinetic_energy_and_motion": "Se 100%; stretches Os–Se"}, {"frequency_cm-1": 239, "symmetry": "Tu", "allowed_in": "infrared", "gruneisen_parameter": 1.88, "slope_cm-1_per_GPa": 2.6, "kinetic_energy_and_motion": "Se 88%; stretches Os–Se"}, {"frequency_cm-1": 243, "symmetry": "Tg", "allowed_in": "Raman", "gruneisen_parameter": 1.6, "slope_cm-1_per_GPa": 2.3, "kinetic_energy_and_motion": "Se 100%"}, {"frequency_cm-1": 244, "symmetry": "Eu", "allowed_in": "neither Raman nor infrared", "gruneisen_parameter": 2.12, "slope_cm-1_per_GPa": 3.0, "kinetic_energy_and_motion": "Se 83%, Os 17%; stretches Os–Se"}, {"frequency_cm-1": 252, "symmetry": "Tu", "allowed_in": "infrared", "gruneisen_parameter": 1.87, "slope_cm-1_per_GPa": 2.7, "kinetic_energy_and_motion": "Se 65%, Os 35%; stretches Os–Se"}, {"frequency_cm-1": 272, "symmetry": "Tg", "allowed_in": "Raman", "gruneisen_parameter": 1.55, "slope_cm-1_per_GPa": 2.5, "kinetic_energy_and_motion": "Se 100%; stretches Os–Se"}], "bulk_modulus_GPa": 171}, "structure": {"cell": {"a": 5.976}, "sites": [["Os", "4a", 0, 0, 0], ["Se", "8c", 0.3784, 0.3784, 0.3784]], "relaxed_in": "r²SCAN", "starting_structure": "a measured one from the Crystallography Open Database"}, "ground_state": {"method": "r²SCAN", "program": "dft", "energy_above_hull_meV_per_atom": 0, "magnetic_order": "none"}, "notes_on_the_results": {"notes": ["If it's really a metal, free electrons largely hide the infrared lines.", "A separate calculation of its harmonic spectrum, by frozen waves, found no imaginary mode at its own wavevectors.", "The remaining notes are on the crystal's structure and ground state.", "The ground state's bands, in r²SCAN, touch or overlap only slightly, and that functional can close a real gap.", "Spin–orbit coupling takes the ground state's density of states at the Fermi level from 0.02 to 0.20 per eV per atom."]}, "run_times": {"this_property": ["r²SCAN relaxation in a fixed cell, 3 runs (12 atoms, 432 k-points): from 13 s (3 steps) to 18 s (2 steps) on 16 vCPUs (Intel Xeon), summing to 47 s.", "r²SCAN DFPT Γ-point phonons with their ground state, 3 runs (12 atoms, 432 k-points): 5.4 to 15 min each on 16 vCPUs, summing to 35 min.", "Together these used 9.5 vCPU-hours."]}}